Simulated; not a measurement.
{"formula": "SrPd4In2", "space_group": "I4/mcm", "property": "relaxed structure and formation energy", "method": {"name": "r²SCAN", "program": "dft", "known_error": "On alloys and other crystals with few anions or none in our tests, it missed measured formation enthalpies by 0.05 eV per atom and volumes by 1.5% on average. Its competing phases and elements may have used any of our builds. Put on one zero, their energies agreed within 0.13 meV per atom in nine of ten, but about one magnetic run in fifty ended in another state."}, "notes": ["A learned potential took the relaxation's first steps, and DFT finished it. No distortion of lower symmetry was looked for, except any that an order of spins or orbitals brings, so the crystal may be unstable against one.", "The hull is built from a list of measured and predicted phases of these elements, in the same method. Most of those were relaxed by a learned potential and then loosely by DFT, which in a few left the potential's cell as it was.", "In our tests the cohesive energies of 22 transition metals missed by 0.4 eV per atom on average, and a compound carries its elements' errors in proportion.", "The states at the Fermi level are averaged over about 0.1 eV.", "The formation energy is relative to fcc Sr (ferromagnetic in r²SCAN, unlike the real metal; the moments lower that metal by about 8 meV per Sr atom), fcc Pd (ferromagnetic in r²SCAN, unlike the real metal; the moments lower that metal by about 10 meV per Pd atom) and tetragonal In.", "Our list of phases has no other structure of this formula, so none was compared."], "structure": {"cell": {"a": 8.163, "c": 8.512}, "sites": [["Sr", "4a", 0, 0, 0.25], ["Pd", "16l", 0.1458, 0.6458, 0.1643], ["In", "8h", 0.3487, 0.8487, 0]], "relaxed_in": "r²SCAN", "before_relaxation": {"source": "a guess, made by putting other elements into another crystal's structure, and relaxing or resizing it with learned potentials", "space_group": "I4/mcm", "cell": {"a": 8.15, "c": 8.559}, "sites": [["Sr", "4a", 0, 0, 0.25], ["Pd", "16l", 0.1455, 0.6455, 0.1639], ["In", "8h", 0.3495, 0.8495, 0]]}}, "values": {"formation_energy_eV_per_atom": -0.661, "energy_above_hull_meV_per_atom": 6, "cohesive_energy_eV_per_atom": 3.95, "band_gap_eV": 0.0, "states_at_fermi_level_per_eV_per_atom": 0.42, "unenhanced_sommerfeld_coefficient_mJ_per_K2_per_mol_of_atoms": 0.99, "density_g_per_cm3": 8.7, "volume_Å3_per_atom": 20.25, "magnetic_order": "none", "dimensions_of_bonding": 3, "is_polar": false, "nearest_neighbours_Å": {"Pd–In": 2.73, "Sr–Pd": 3.21}, "neighbours": {"Sr": "8 Pd at 3.21 Å and 8 In at 3.76 Å", "Pd": "4 In (1 at 2.73, 2 at 2.80 and 1 at 2.86 Å), 4 Pd (2 at 2.79, 1 at 2.80 and 1 at 2.81 Å) and 2 Sr at 3.21 Å", "In": "8 Pd (2 at 2.73, 4 at 2.80 and 2 at 2.86 Å), 1 In at 3.49 Å and 4 Sr at 3.76 Å"}, "lowest_mixture_of_other_formulas": [{"formula": "SrPd3In2", "space_group": "P6mm", "share_of_atoms": 0.571, "formation_energy_eV_per_atom": -0.719, "structure_is_from": "our own calculations"}, {"formula": "Pd2In", "space_group": "Pnma", "share_of_atoms": 0.286, "formation_energy_eV_per_atom": -0.566, "structure_is_from": "the Materials Project"}, {"formula": "SrPd2", "space_group": "Fd-3m", "share_of_atoms": 0.143, "formation_energy_eV_per_atom": -0.661, "structure_is_from": "the Materials Project"}], "energy_above_that_mixture_meV_per_atom": 6}, "notes_on_the_results": {"notes": ["The relaxed crystal is itself among the listed phases, one built by analogy with a form of BaPd₄In₂.", "No lower state came from starting with parallel spins."]}, "run_times": {"relaxation_and_ground_state": ["The learned potential PET-MAD, first guess at the structure, which DFT may not use (14 atoms): 13 s on 4 vCPUs (AMD EPYC).", "r²SCAN single point, 5 runs (14 atoms): from 10 s (5×5×5 k-mesh, light settings) to 23 s (7×7×7 k-mesh) on 4 vCPUs (AMD EPYC), summing to 81 s.", "r²SCAN relaxation, 2 runs (14 atoms, 5 steps): 11 s (192 k-points) and 15 s (7×7×7 k-mesh) on 16 vCPUs (AMD EPYC).", "r²SCAN single point with band energies (14 atoms, 192 k-points, bands at 94 k-points): 17 s on 16 vCPUs (AMD EPYC).", "Together these used 18 vCPU-minutes."]}}